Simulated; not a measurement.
{"material": "amorphous Hf₀.₇Y₀.₃O₁.₃₅N₀.₃₄ on GaN", "family": "amorphous insulators on GaN and silicon carbide", "design": {"channel": "GaN", "host": "Hf", "guest": "Y", "share": 0.3, "nitrogen": 0.2}, "what": "one cell of amorphous Hf₀.₇Y₀.₃O₁.₃₅N₀.₃₄", "formula": "Hf26Y11N13O49", "method": "Quenched from the melt with the learned potential PET-MAD, which also gave the vibrations, and relaxed with its cell in r²SCAN (our DFT code). The gap with vibrations is from one snapshot, so its difference from the gap at rest is noisy. A gap is at Γ. It passes over one filled level for every 20 anions, and up to as many empty ones that are spread over fewer than ten atoms. The optical permittivity is from r²SCAN in VASP.", "check_against_measurements": {"summary": "Barriers for holes were compared with 18 photoemission values from three groups, mostly of simple oxides on GaN. A change of insulator within one group's values was 0.63 eV off, against 1.03 eV for predicting no change, but among the metal oxides alone it was hardly better than predicting no change. Barriers for electrons failed the same check (1.6 eV off, no better than no change), and oxynitrides, the interface's own dipole and the other properties are unchecked.", "properties": {"barrier for holes": {"bar": "missed, with an error in a change of 0.63 eV, where 0.5 was allowed and predicting no change gives 1.03", "least_change_taken_as_resolved": "0.65 eV"}}, "failed": {"barrier for electrons": "an error in a change of 1.63 eV, against a bar of 0.50 and 1.60 for predicting no change"}}, "known_limit": "Against 12 measured cases on GaN and SiC, ten of this method's conduction edges were within about 0.8 eV, as often high as low. MgO's was about 3 eV too low, and that of an oxide of Al and Ti 1.5 eV too high. So a change in the barrier for electrons between insulators was no better than predicting none.", "caveats": ["By our own rule, a cell is partly crystallised if its cations' strongest Bragg peak is over half a perfect crystal's. Glassy ones have 0.15 to 0.4 of it, and some lie between.", "The hybrid's gaps of these glasses can miss those of real films by about 2 eV either way. Silica's is 9.9 eV against a measured 8.9 (Afanas'ev and Stesmans, 2000), and MgO's barriers on GaN are 2.3 eV for holes and 0.1 for electrons, against a measured 1.2 and 2.8 (Supardan and colleagues, 2019)."], "quench_ps": 13.8, "partly_crystallised": false, "density_g_cm3": 8.039, "optical_permittivity_zz": 4.506, "gap_ev": {"r2scan": 3.682, "hse06": 4.539, "dielectric_dependent_pbe0": 5.053, "dielectric_dependent_pbe0_with_vibrations": 4.974}, "cations": {"Hf": {"anions_around": 5.808, "median_bond_angstrom": 2.105}, "Y": {"anions_around": 6.909, "median_bond_angstrom": 2.358}}, "largest_force_left_ev_angstrom": 0.052, "structure_from_learned_potential": {"lattice_angstrom": [[11.083, 0.0, 0.0], [0.0, 11.083, 0.0], [0.0, 0.0, 11.083]], "sites_fractional": [["O", 0.4031, 0.1526, 0.166], ["Y", 0.2522, 0.9411, 0.8994], ["N", 0.9156, 0.203, 0.9307], ["O", 0.805, 0.6852, 0.9599], ["Hf", 0.3852, 0.521, 0.5734], ["Y", 0.6877, 0.5681, 0.4822], ["N", 0.2761, 0.46, 0.4448], ["Hf", 0.1519, 0.5659, 0.0916], ["O", 0.6966, 0.7665, 0.4303], ["O", 0.155, 0.2048, 0.229], ["Hf", 0.4997, 0.8, 0.4595], ["O", 0.1265, 0.9719, 0.2217], ["O", 0.592, 0.829, 0.9161], ["O", 0.5627, 0.4406, 0.5991], ["N", 0.0611, 0.5794, 0.8558], ["Hf", 0.1389, 0.617, 0.4398], ["Hf", 0.4999, 0.8839, 0.7567], ["Hf", 0.5348, 0.2813, 0.1894], ["N", 0.4107, 0.034, 0.803], ["Hf", 0.8862, 0.4409, 0.2709], ["O", 0.0526, 0.9866, 0.9539], ["O", 0.7598, 0.1329, 0.4949], ["Y", 0.5963, 0.2665, 0.496], ["Hf", 0.7947, 0.1772, 0.3185], ["N", 0.0426, 0.484, 0.3456], ["O", 0.0838, 0.2325, 0.4668], ["O", 0.4656, 0.1884, 0.6131], ["O", 0.5951, 0.1627, 0.3151], ["O", 0.1357, 0.3216, 0.9427], ["Y", 0.8791, 0.7853, 0.3274], ["Y", 0.9665, 0.7961, 0.9412], ["N", 0.7559, 0.1021, 0.1523], ["Hf", 0.4528, 0.7539, 0.0209], ["N", 0.4846, 0.6183, 0.4508], ["N", 0.7884, 0.3604, 0.4103], ["N", 0.3019, 0.6025, 0.9825], ["O", 0.5128, 0.3378, 0.8285], ["O", 0.8916, 0.7652, 0.7478], ["O", 0.1289, 0.8157, 0.7836], ["Y", 0.4067, 0.5399, 0.2752], ["Hf", 0.2097, 0.8158, 0.222], ["Hf", 0.431, 0.4797, 0.9143], ["Hf", 0.9799, 0.4125, 0.9117], ["O", 0.7198, 0.258, 0.7071], ["O", 0.317, 0.8566, 0.075], ["N", 0.6547, 0.1388, 0.9399], ["Y", 0.9054, 0.2568, 0.582], ["O", 0.2373, 0.6349, 0.2521], ["Hf", 0.9439, 0.5893, 0.6976], ["Hf", 0.0817, 0.1472, 0.8652], ["O", 0.1449, 0.9697, 0.5199], ["O", 0.4994, 0.3759, 0.3298], ["O", 0.2316, 0.4175, 0.1809], ["O", 0.647, 0.0182, 0.7191], ["O", 0.2324, 0.1234, 0.9733], ["O", 0.7862, 0.4153, 0.923], ["O", 0.0934, 0.739, 0.0938], ["Hf", 0.7135, 0.7097, 0.8042], ["Hf", 0.0288, 0.9239, 0.6494], ["O", 0.0803, 0.7663, 0.3525], ["O", 0.5243, 0.6328, 0.1357], ["O", 0.2393, 0.6449, 0.6038], ["Hf", 0.1634, 0.354, 0.3497], ["O", 0.3781, 0.8444, 0.3244], ["O", 0.4215, 0.3617, 0.0608], ["Y", 0.7334, 0.9419, 0.5485], ["O", 0.5436, 0.9129, 0.1419], ["Hf", 0.7982, 0.0889, 0.8146], ["Y", 0.3191, 0.0537, 0.5997], ["O", 0.941, 0.0694, 0.3311], ["O", 0.3174, 0.0814, 0.3912], ["O", 0.9125, 0.8796, 0.5156], ["O", 0.4064, 0.8728, 0.5971], ["O", 0.5679, 0.9657, 0.4215], ["Y", 0.7044, 0.5664, 0.0692], ["N", 0.9382, 0.0786, 0.695], ["Hf", 0.6697, 0.4278, 0.7697], ["O", 0.3716, 0.7799, 0.8422], ["Hf", 0.2261, 0.6519, 0.8006], ["O", 0.8123, 0.9377, 0.9086], ["O", 0.8503, 0.8799, 0.1446], ["O", 0.6253, 0.7881, 0.6573], ["O", 0.9869, 0.6253, 0.5343], ["O", 0.3417, 0.5073, 0.7573], ["Hf", 0.1261, 0.0749, 0.374], ["Hf", 0.696, 0.9621, 0.0542], ["Y", 0.9674, 0.0543, 0.1284], ["Hf", 0.7705, 0.2494, 0.0341], ["O", 0.9801, 0.4865, 0.0823], ["Hf", 0.4599, 0.0155, 0.2844], ["O", 0.1719, 0.0551, 0.7374], ["O", 0.8999, 0.2749, 0.1916], ["N", 0.5857, 0.5728, 0.884], ["O", 0.6808, 0.378, 0.1389], ["O", 0.7972, 0.6004, 0.2628], ["Hf", 0.5358, 0.162, 0.784], ["O", 0.9574, 0.3974, 0.7209], ["Hf", 0.2633, 0.2529, 0.0894], ["N", 0.7605, 0.5674, 0.6856]]}, "structure_after_r2scan": {"lattice_angstrom": [[11.113, -0.255, -0.193], [-0.255, 11.379, 0.011], [-0.193, 0.011, 10.765]], "sites_fractional": [["O", 0.4034, 0.1629, 0.165], ["Y", 0.2525, 0.9451, 0.9021], ["N", 0.9174, 0.2043, 0.9311], ["O", 0.8019, 0.6863, 0.9651], ["Hf", 0.3877, 0.518, 0.5699], ["Y", 0.6764, 0.5696, 0.4688], ["N", 0.2772, 0.4554, 0.4361], ["Hf", 0.146, 0.5718, 0.0763], ["O", 0.6927, 0.7664, 0.4252], ["O", 0.1532, 0.2008, 0.2221], ["Hf", 0.4985, 0.7986, 0.4572], ["O", 0.1209, 0.9651, 0.2256], ["O", 0.593, 0.8226, 0.9196], ["O", 0.5586, 0.438, 0.5973], ["N", 0.0701, 0.5756, 0.8654], ["Hf", 0.1394, 0.6131, 0.4388], ["Hf", 0.503, 0.8879, 0.7586], ["Hf", 0.5374, 0.2913, 0.1962], ["N", 0.4137, 0.0301, 0.8051], ["Hf", 0.8798, 0.4363, 0.2758], ["O", 0.0523, 0.9902, 0.9533], ["O", 0.7659, 0.1291, 0.5015], ["Y", 0.6052, 0.2646, 0.5039], ["Hf", 0.7977, 0.1714, 0.3218], ["N", 0.0359, 0.4747, 0.3633], ["O", 0.0948, 0.229, 0.472], ["O", 0.4641, 0.1862, 0.6114], ["O", 0.5956, 0.1662, 0.3147], ["O", 0.137, 0.3175, 0.9341], ["Y", 0.8793, 0.7843, 0.331], ["Y", 0.9586, 0.8061, 0.9501], ["N", 0.7642, 0.0969, 0.1526], ["Hf", 0.4493, 0.7597, 0.0282], ["N", 0.4792, 0.6208, 0.4458], ["N", 0.7928, 0.3504, 0.4166], ["N", 0.3107, 0.6063, 0.9852], ["O", 0.5094, 0.3348, 0.8402], ["O", 0.8896, 0.7642, 0.7531], ["O", 0.1297, 0.8126, 0.7802], ["Y", 0.395, 0.5311, 0.2601], ["Hf", 0.2049, 0.8151, 0.2266], ["Hf", 0.4321, 0.4813, 0.9147], ["Hf", 0.9798, 0.4039, 0.909], ["O", 0.7088, 0.2591, 0.7058], ["O", 0.3126, 0.8562, 0.0784], ["N", 0.6582, 0.1318, 0.9403], ["Y", 0.9171, 0.2635, 0.5771], ["O", 0.2338, 0.637, 0.2535], ["Hf", 0.9422, 0.5963, 0.7043], ["Hf", 0.0802, 0.1441, 0.8582], ["O", 0.1435, 0.9652, 0.5167], ["O", 0.5164, 0.3903, 0.3358], ["O", 0.2185, 0.4202, 0.1735], ["O", 0.6413, 0.0209, 0.7127], ["O", 0.2367, 0.1279, 0.9684], ["O", 0.7882, 0.4096, 0.92], ["O", 0.0918, 0.7373, 0.0885], ["Hf", 0.7095, 0.7053, 0.8001], ["Hf", 0.0318, 0.9262, 0.6526], ["O", 0.0756, 0.7571, 0.3519], ["O", 0.5285, 0.6364, 0.1359], ["O", 0.2492, 0.6416, 0.5991], ["Hf", 0.1539, 0.3534, 0.345], ["O", 0.3745, 0.8486, 0.3234], ["O", 0.4198, 0.3787, 0.0775], ["Y", 0.7332, 0.9404, 0.5462], ["O", 0.5398, 0.918, 0.1382], ["Hf", 0.7958, 0.0916, 0.8079], ["Y", 0.3224, 0.0464, 0.5997], ["O", 0.9454, 0.073, 0.335], ["O", 0.3208, 0.0757, 0.3873], ["O", 0.9101, 0.8811, 0.5149], ["O", 0.4077, 0.8736, 0.5942], ["O", 0.5716, 0.9636, 0.4166], ["Y", 0.7024, 0.5659, 0.0724], ["N", 0.9445, 0.0813, 0.7004], ["Hf", 0.6671, 0.4283, 0.7676], ["O", 0.3697, 0.786, 0.8445], ["Hf", 0.2319, 0.6542, 0.798], ["O", 0.8099, 0.9435, 0.9031], ["O", 0.8525, 0.8792, 0.1418], ["O", 0.6217, 0.7915, 0.6565], ["O", 0.9955, 0.6335, 0.5435], ["O", 0.3383, 0.5068, 0.7575], ["Hf", 0.1307, 0.0755, 0.374], ["Hf", 0.6965, 0.9601, 0.0516], ["Y", 0.9693, 0.0595, 0.1295], ["Hf", 0.7735, 0.2471, 0.0343], ["O", 0.9785, 0.481, 0.0823], ["Hf", 0.4596, 0.0191, 0.2804], ["O", 0.1734, 0.0493, 0.7357], ["O", 0.9025, 0.2754, 0.1989], ["N", 0.5895, 0.567, 0.8775], ["O", 0.6891, 0.3748, 0.139], ["O", 0.7936, 0.593, 0.2745], ["Hf", 0.5343, 0.165, 0.7883], ["O", 0.9519, 0.4056, 0.7166], ["Hf", 0.2614, 0.2576, 0.086], ["N", 0.7575, 0.5689, 0.682]]}, "run_times": ["r²SCAN and HSE06 on the channel's crystal in our DFT code (4 atoms): 11 s on 16 vCPUs (Intel Xeon).", "melt, quench and vibrations of the glass with PET-MAD, 6 runs (99 atoms): 637 to 1,018 s each on 4 vCPUs (Intel Xeon).", "r²SCAN relaxation of the glass in our DFT code, 6 runs (99 atoms): 242 to 584 s each on 16 vCPUs (Intel Xeon).", "levels of the glass in our DFT code, once with HSE06 and twice with dielectric-dependent PBE0, 6 runs (99 atoms): 622 to 1,097 s each on 16 vCPUs (Intel Xeon).", "melt and quench of the insulator on the channel with PET-MAD, 10 runs (283 atoms): 491 to 1,580 s each on 16 vCPUs (AMD EPYC, Intel Xeon).", "r²SCAN relaxation of the stack in our DFT code, 10 runs (373 atoms): 401 to 989 s each on 16 vCPUs (Intel Xeon)."]}